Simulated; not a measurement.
{"property": "hyperfine couplings of a paramagnetic defect, as ESR and ENDOR would see them", "host": "rutile GeO₂", "formula": "GeO2", "defect": "As on a site of Ge next to As on a site of Ge", "symbol": "As_Ge–As_Ge", "charge": 1, "spin_S": "1/2", "method": "Every coupling is calculated by DFT, and not measured, in the plane-wave PAW program VASP 6.6.1 (a patched build), with the tensors as in Szász, Hornos, Marsman and Gali (Phys. Rev. B 88, 075202). Each is under its method's name: the screened hybrid HSE06; DD-PBE0, an unscreened hybrid with a share of 1/ε∞ = 0.249 of exact exchange (with ε∞ from r²SCAN in our DFT code); the meta-GGA r²SCAN; or the GGA PBEsol. With less exact exchange a trapped carrier tends to spread further. The cell has 144 sites, on r²SCAN's lattice from our DFT code, with one mean-value k-point, a cutoff of 400 eV and the PAW files As_GW, Ge_d_GW and O. The starting structure and the spin came from an earlier search over sites, shapes and spins, in r²SCAN and HSE06 in our DFT code. HSE06 relaxed it at that spin, aiming at forces under 0.05 eV/Å. Each method was then made self-consistent at that one structure and spin, from HSE06's orbitals. To show the one k-point's error, which is probably smaller in the hybrids, PBEsol was also run on a 2×2×2 Monkhorst–Pack mesh. The contact term includes VASP's perturbative term for the core's polarisation at O, which VASP finds with a GGA's potential in every method. It leaves out the frozen core's polarisation at As and Ge. The calculation is scalar-relativistic, with no spin–orbit coupling, and so has no g shift and no orbital term. It has no vibrations either. Nuclear spins, moments and abundances are from EasySpin's table, after Stone (IAEA INDC(NDS)-0658 and 0650).", "lab_check": "For nuclei other than transition-metal guests' own, the method passed its check against 73 measured couplings of 45 centres: HSE06's median error in a coupling's size was 7%, with 65 within 30%. DD-PBE0's was 7%, r²SCAN's 10% and PBEsol's 19%. HSE06's median error in 16 measured quadrupole couplings' sizes was 8%, and 58 of 71 centres had the point group of their source's model. Signs weren't checked, and many of the measured values were read from abstracts or from others' tables. Another 8 measured centres have no finished calculation.", "known_error": "In tests in HSE06 on a few centres, the largest coupling of the atom with the most spin changed by up to 7% in a cell twice as large (5 centres, in SiC, AlN, Si₃N₄ and HfO₂), by up to 3% with a higher cutoff and finer grids (9 centres), and by under 1% when relaxed further (10). In the first two of those tests, weaker couplings changed by up to 11% and 6%. All of those were at the Γ point. For five more centres in smaller cells of InGaZnO₄, In₂O₃ and ZnO, three of them at a mean-value point, the higher cutoff and finer grids changed none by over 4%. In narrower gaps the spin reaches further, and the errors are larger: for Se⁺ in Si, in PBEsol, 512 sites on a mesh changed the nearest Si's coupling by about 20%, and a weaker one by over a factor of two. Each PAW file was tested on a few small radicals or free ions, against all-electron X2C in PySCF in the same functional, with the coupling's operator by our own code. Each isotope below has VASP's error in a for the worst test with s-like spin, and for the worst with pure p or d spin, whose a comes from polarisation alone, where there was such a test. Those errors are percentages of the all-electron HSE06 value, and a positive one lies on the side away from zero. With p or d spin, much of r²SCAN's and PBEsol's difference from HSE06 in a is this error in the core's treatment, so b and the atoms' spins compare the functionals more fairly. The field gradients weren't tested in that way. Quadrupole couplings of B, Zn, Ga, Ge and In may be somewhat off. Searching 61 defects again, with three times the random moves, found a lower state at 7 of their 183 stable charges (4%).", "definitions": "Couplings are for H = S·A·I, with the state's whole spin S, and include the sign of the isotope's magnetic moment. The isotropic part a is the contact term. The axial part b is half of the dipolar principal value of largest size, so an axial tensor has a + 2b along its axis and a − b across it. At g = 2, 28.0 MHz splits a line by 1 mT. Vzz is the electric field gradient's principal value of largest size, and η is |Vxx − Vyy|/|Vzz|. In the methods other than HSE06, b and Vzz are from the principal values whose axes lie nearest to HSE06's. An atom's spin is the net spin, in electrons, of all the space that is nearer to it than to any other atom, so a vacancy's is shared among its neighbours. The parts by angular momentum are those within its PAW sphere, which misses much of a diffuse orbital and can take in some of a neighbour's. Places are in Å from the defect's middle. They and the axes are in the Cartesian frame of the primitive cell below. A small v is a vacancy.", "notes": ["In the search this charge was never the lowest, at any Fermi level in the gap, so it would be seen only out of equilibrium, as after light or irradiation."], "structure_in_HSE06": {"in_words": "One As lies on a 6-fold site of Ge, with 6 O at 1.88 to 2.01 Å. One As lies on a 6-fold site of Ge, with 6 O at 1.81 to 1.87 Å. Those two atoms are 2.95 Å apart.", "atoms_as_element_x_y_z_spin": ["As 0.00 0.00 1.48 0.29", "As 0.00 0.00 -1.48 0.02", "O -0.86 0.86 -0.13 0.09", "O 0.86 -0.86 -0.13 0.09", "O -0.84 0.84 -2.87 0.01", "O 0.84 -0.84 -2.87 0.01", "O 1.32 1.32 -1.46 0.00", "O -1.32 -1.32 -1.46 0.00", "O -0.86 0.86 2.91 0.08", "O 0.86 -0.86 2.91 0.08", "O -1.37 -1.37 1.43 0.08", "O 1.37 1.37 1.43 0.08"]}, "spin_on_all_atoms_by_element": {"HSE06": {"As": 0.3, "Ge": 0.07, "O": 0.62}, "DD-PBE0": {"As": 0.3, "Ge": 0.07, "O": 0.63}, "r²SCAN": {"As": 0.29, "Ge": 0.1, "O": 0.62}, "PBEsol": {"As": 0.26, "Ge": 0.12, "O": 0.63}, "PBEsol on the mesh": {"As": 0.26, "Ge": 0.11, "O": 0.63}}, "isotopes": {"⁷⁵As": {"I": "3/2", "γ/2π_MHz/T": 7.315, "Q_barn": 0.314, "natural_abundance_percent": 100.0, "tests_on_radicals": {"with s-like spin": {"all_electron_a_in_HSE06_MHz": 1127, "VASP's_error_percent": {"HSE06": 2, "r²SCAN": -3, "PBEsol": 3}}, "with pure p spin": {"all_electron_a_in_HSE06_MHz": -25.0, "VASP's_error_percent": {"HSE06": 43, "r²SCAN": 218, "PBEsol": -30}}, "VASP's_error_in_b_in_HSE06_percent": 1}}, "¹⁷O": {"I": "5/2", "γ/2π_MHz/T": -5.774, "Q_barn": -0.0256, "natural_abundance_percent": 0.038, "tests_on_radicals": {"with s-like spin": {"all_electron_a_in_HSE06_MHz": -275, "VASP's_error_percent": {"HSE06": 3, "r²SCAN": 15, "PBEsol": 6}}, "with pure p spin": {"all_electron_a_in_HSE06_MHz": -58.8, "VASP's_error_percent": {"HSE06": 5, "r²SCAN": 69, "PBEsol": 19}}, "VASP's_error_in_b_in_HSE06_percent": 2}}, "⁷³Ge": {"I": "9/2", "γ/2π_MHz/T": -1.49, "Q_barn": -0.19, "natural_abundance_percent": 7.73, "tests_on_radicals": {"with s-like spin": {"all_electron_a_in_HSE06_MHz": -209, "VASP's_error_percent": {"HSE06": -3, "r²SCAN": -4, "PBEsol": 0}}, "with pure p spin": {"all_electron_a_in_HSE06_MHz": -60.2, "VASP's_error_percent": {"HSE06": -12, "r²SCAN": -18, "PBEsol": 1}}, "VASP's_error_in_b_in_HSE06_percent": -1}}}, "about_the_shells": "No symmetry was imposed on the runs. The approximate point group has those of the crystal's operations that keep the nearby atoms within 0.07 Å (0.2 Å in a flexible network, if its bonds match), and the main spins and their couplings within 15%, in HSE06 or on a mesh if one was run. Spins and tensors are averaged over it, since the supercell and its k-point often have less symmetry than the defect. Where they split like nuclei by more than that, the group found is too low. A shell is the nuclei of one element that lie about as far from the defect's middle and whose principal values match within about 5% of the largest, by symmetry or by chance. Its values are their mean, and its place, neighbours and axis are those of one of them. Only the defect's own atoms, those with the most spin and the most strongly coupled are given, and none that lies nearly as close to the defect's image in the next cell. The values are for one frozen structure, whose spin can be gathered on fewer atoms than ESR finds. A real centre that hops or tunnels between like distortions shows their average, and one on another of the host's sites may differ.", "approximate_point_group": "C2v", "shells": [{"nucleus": "⁷⁵As", "count": 1, "role": "the defect's own and the one with the most spin in HSE06", "place_Å": "0.00 0.00 1.48", "neighbours": "6 O at 1.88 to 2.01 Å", "spin_on_each_atom": {"HSE06": 0.288, "DD-PBE0": 0.287, "r²SCAN": 0.267, "PBEsol": 0.232, "PBEsol on the mesh": 0.24}, "spin_in_its_sphere_in_HSE06": {"s": 0.308, "p": 0.001, "d": -0.002}, "isotropic_a_MHz": {"HSE06": 7844, "DD-PBE0": 7864, "r²SCAN": 6969, "PBEsol": 5938, "PBEsol on the mesh": 6152}, "axial_b_MHz": {"HSE06": 4.36, "DD-PBE0": 4.35, "r²SCAN": 3.26, "PBEsol": 3.3, "PBEsol on the mesh": 3.47}, "principal_values_in_HSE06_MHz": [7852, 7840, 7838], "quadrupole_coupling_eQVzz/h_MHz": {"HSE06": -31.2, "DD-PBE0": -31.2, "r²SCAN": -26.9, "PBEsol": -25.8, "PBEsol on the mesh": -25.1}, "η_in_HSE06": 0.35}, {"nucleus": "⁷⁵As", "count": 1, "role": "the defect's own", "place_Å": "0.00 0.00 -1.48", "from_the_nearest_atom_with_the_most_spin_Å": 2.95, "neighbours": "6 O at 1.81 to 1.87 Å", "spin_on_each_atom": {"HSE06": 0.016, "DD-PBE0": 0.016, "r²SCAN": 0.021, "PBEsol": 0.023, "PBEsol on the mesh": 0.022}, "spin_in_its_sphere_in_HSE06": {"s": 0.014, "p": -0.001, "d": 0.003}, "isotropic_a_MHz": {"HSE06": 370, "DD-PBE0": 366, "r²SCAN": 497, "PBEsol": 551, "PBEsol on the mesh": 526}, "axial_b_MHz": {"HSE06": 0.59, "DD-PBE0": 0.58, "r²SCAN": 0.76, "PBEsol": 0.49, "PBEsol on the mesh": 0.46}, "principal_values_in_HSE06_MHz": [371, 369, 369], "quadrupole_coupling_eQVzz/h_MHz": {"HSE06": 42.0, "DD-PBE0": 42.0, "r²SCAN": 37.5, "PBEsol": 34.4, "PBEsol on the mesh": 33.6}, "η_in_HSE06": 0.6}, {"nucleus": "¹⁷O", "count": 2, "place_Å": "-0.86 0.86 -0.13", "from_the_nearest_atom_with_the_most_spin_Å": 2.01, "neighbours": "2 As at 1.81 to 2.01 Å and 1 Ge at 1.95 Å", "spin_on_each_atom": {"HSE06": 0.092, "DD-PBE0": 0.093, "r²SCAN": 0.084, "PBEsol": 0.077, "PBEsol on the mesh": 0.08}, "spin_in_its_sphere_in_HSE06": {"s": 0.013, "p": 0.069}, "isotropic_a_MHz": {"HSE06": -121, "DD-PBE0": -121, "r²SCAN": -120, "PBEsol": -103, "PBEsol on the mesh": -105}, "core's_part_of_a_in_HSE06_MHz": 9.95, "axial_b_MHz": {"HSE06": -14.7, "DD-PBE0": -14.8, "r²SCAN": -13.3, "PBEsol": -11.4, "PBEsol on the mesh": -11.7}, "principal_values_in_HSE06_MHz": [-151, -107, -106], "axis_of_b_in_HSE06": "0.45 -0.45 0.77", "quadrupole_coupling_eQVzz/h_MHz": {"HSE06": 9.09, "DD-PBE0": 9.07, "r²SCAN": 9.05, "PBEsol": 8.88, "PBEsol on the mesh": 8.84}, "η_in_HSE06": 0.54}, {"nucleus": "¹⁷O", "count": 2, "place_Å": "-1.37 -1.37 1.43", "from_the_nearest_atom_with_the_most_spin_Å": 1.94, "neighbours": "2 Ge at 1.87 to 1.88 Å and 1 As at 1.94 Å", "spin_on_each_atom": {"HSE06": 0.075, "DD-PBE0": 0.076, "r²SCAN": 0.069, "PBEsol": 0.062, "PBEsol on the mesh": 0.065}, "spin_in_its_sphere_in_HSE06": {"s": 0.013, "p": 0.056}, "isotropic_a_MHz": {"HSE06": -116, "DD-PBE0": -116, "r²SCAN": -112, "PBEsol": -96.8, "PBEsol on the mesh": -97.9}, "core's_part_of_a_in_HSE06_MHz": 7.51, "axial_b_MHz": {"HSE06": -11.6, "DD-PBE0": -11.7, "r²SCAN": -10.5, "PBEsol": -8.79, "PBEsol on the mesh": -9.42}, "principal_values_in_HSE06_MHz": [-139, -105, -104], "axis_of_b_in_HSE06": "0.71 0.71 -0.03", "quadrupole_coupling_eQVzz/h_MHz": {"HSE06": 8.3, "DD-PBE0": 8.28, "r²SCAN": 8.21, "PBEsol": 8.13, "PBEsol on the mesh": 8.11}, "η_in_HSE06": 0.25}, {"nucleus": "¹⁷O", "count": 2, "place_Å": "0.86 -0.86 2.91", "from_the_nearest_atom_with_the_most_spin_Å": 1.88, "neighbours": "1 As at 1.88 Å and 2 Ge at 1.88 to 1.93 Å", "spin_on_each_atom": {"HSE06": 0.084, "DD-PBE0": 0.085, "r²SCAN": 0.077, "PBEsol": 0.071, "PBEsol on the mesh": 0.074}, "spin_in_its_sphere_in_HSE06": {"s": 0.01, "p": 0.067}, "isotropic_a_MHz": {"HSE06": -86.3, "DD-PBE0": -86.6, "r²SCAN": -85.4, "PBEsol": -73.0, "PBEsol on the mesh": -74.7}, "core's_part_of_a_in_HSE06_MHz": 10.2, "axial_b_MHz": {"HSE06": -14.1, "DD-PBE0": -14.2, "r²SCAN": -12.9, "PBEsol": -11.2, "PBEsol on the mesh": -11.6}, "principal_values_in_HSE06_MHz": [-115, -72.4, -72.0], "axis_of_b_in_HSE06": "0.38 -0.38 0.85", "quadrupole_coupling_eQVzz/h_MHz": {"HSE06": 8.45, "DD-PBE0": 8.43, "r²SCAN": 8.37, "PBEsol": 8.27, "PBEsol on the mesh": 8.23}, "η_in_HSE06": 0.22}, {"nucleus": "⁷³Ge", "count": 1, "place_Å": "0.00 0.00 4.34", "from_the_nearest_atom_with_the_most_spin_Å": 2.87, "neighbours": "6 O at 1.85 to 1.92 Å", "spin_on_each_atom": {"HSE06": 0.007, "DD-PBE0": 0.007, "r²SCAN": 0.008, "PBEsol": 0.009, "PBEsol on the mesh": 0.009}, "spin_in_its_sphere_in_HSE06": {"s": 0.006, "p": -0.001, "d": 0.001}, "isotropic_a_MHz": {"HSE06": -22.3, "DD-PBE0": -22.3, "r²SCAN": -28.1, "PBEsol": -31.4, "PBEsol on the mesh": -28.9}, "axial_b_MHz": {"HSE06": -0.06, "DD-PBE0": -0.06, "r²SCAN": -0.05, "PBEsol": -0.07, "PBEsol on the mesh": -0.08}, "principal_values_in_HSE06_MHz": [-22.4, -22.3, -22.2], "quadrupole_coupling_eQVzz/h_MHz": {"HSE06": 18.0, "DD-PBE0": 18.0, "r²SCAN": 16.6, "PBEsol": 16.3, "PBEsol on the mesh": 16.1}, "η_in_HSE06": 0.83}, {"nucleus": "¹⁷O", "count": 2, "place_Å": "-3.07 -3.07 1.42", "from_the_nearest_atom_with_the_most_spin_Å": 4.34, "neighbours": "3 Ge at 1.87 to 1.90 Å", "spin_on_each_atom": {"HSE06": 0.009, "DD-PBE0": 0.009, "r²SCAN": 0.009, "PBEsol": 0.01, "PBEsol on the mesh": 0.011}, "spin_in_its_sphere_in_HSE06": {"s": 0.002, "p": 0.006}, "isotropic_a_MHz": {"HSE06": -18.3, "DD-PBE0": -18.2, "r²SCAN": -20.6, "PBEsol": -21.6, "PBEsol on the mesh": -20.0}, "core's_part_of_a_in_HSE06_MHz": 0.65, "axial_b_MHz": {"HSE06": -1.34, "DD-PBE0": -1.35, "r²SCAN": -1.33, "PBEsol": -1.28, "PBEsol on the mesh": -1.64}, "principal_values_in_HSE06_MHz": [-21.0, -17.0, -16.9], "axis_of_b_in_HSE06": "0.71 0.71 0.03", "quadrupole_coupling_eQVzz/h_MHz": {"HSE06": 8.04, "DD-PBE0": 8.03, "r²SCAN": 7.87, "PBEsol": 7.84, "PBEsol on the mesh": 7.84}, "η_in_HSE06": 0.07}, {"nucleus": "⁷³Ge", "count": 2, "place_Å": "-2.22 -2.22 2.87", "from_the_nearest_atom_with_the_most_spin_Å": 3.44, "neighbours": "6 O at 1.86 to 1.91 Å", "spin_on_each_atom": {"HSE06": 0.006, "DD-PBE0": 0.006, "r²SCAN": 0.006, "PBEsol": 0.007, "PBEsol on the mesh": 0.007}, "spin_in_its_sphere_in_HSE06": {"s": 0.005, "p": 0.002, "d": 0.001}, "isotropic_a_MHz": {"HSE06": -17.2, "DD-PBE0": -17.1, "r²SCAN": -21.8, "PBEsol": -23.9, "PBEsol on the mesh": -22.8}, "axial_b_MHz": {"HSE06": -0.31, "DD-PBE0": -0.31, "r²SCAN": -0.27, "PBEsol": -0.24, "PBEsol on the mesh": -0.26}, "principal_values_in_HSE06_MHz": [-17.9, -16.9, -16.9], "axis_of_b_in_HSE06": "-0.40 -0.40 0.82", "quadrupole_coupling_eQVzz/h_MHz": {"HSE06": 18.0, "DD-PBE0": 18.0, "r²SCAN": 16.4, "PBEsol": 15.8, "PBEsol on the mesh": 16.0}, "η_in_HSE06": 0.58}], "agreement_between_methods": {"about": "Each is against HSE06. The overlap is 1 − Σ|s − s′|/Σ(|s| + |s′|) over all atoms, and is 1 where their spins are the same. The counts and the mean are over the shells above that have a principal value of 5 MHz or more in HSE06, and the mean is of the changes' sizes, in the principal value whose axis lies nearest to that of HSE06's largest. DD-PBE0 has nearly HSE06's share of exact exchange in this host, so their agreement is little test.", "DD-PBE0": {"overlap_of_the_atoms'_spins": 1.0, "shells_with_the_same_sign_of_a": "8 of 8", "same_strongest_shell": true, "mean_change_in_the_largest_principal_value_percent": 0}, "r²SCAN": {"overlap_of_the_atoms'_spins": 0.94, "shells_with_the_same_sign_of_a": "8 of 8", "same_strongest_shell": true, "mean_change_in_the_largest_principal_value_percent": 15}, "PBEsol": {"overlap_of_the_atoms'_spins": 0.86, "shells_with_the_same_sign_of_a": "8 of 8", "same_strongest_shell": true, "mean_change_in_the_largest_principal_value_percent": 27}}, "host_crystal": {"space_group": "P4_2/mnm", "primitive_cell_Å": ["0.0000 0.0000 2.8701", "4.4116 0.0000 0.0000", "0.0000 4.4116 0.0000"], "supercell_matrix": [[3, 0, 2], [-3, 2, 0], [-3, 0, 2]], "nearest_image_Å": 12.3}, "run_times": ["a rough start in PBEsol or PBEsol+U, an HSE06 relaxation, and the couplings in HSE06 and then in the three other methods, and in PBEsol on a mesh, in VASP (144 atoms): 6,603 s on 16 vCPUs (Intel Xeon)."]}